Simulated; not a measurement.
{"molecule": "Ti(OH)", "what": "How hydroxotitanium ionises, takes up an electron and breaks into ions, in the gas", "formula": "HOTi", "ligands": {"OH": "hydroxo"}, "about": "Each species is calculated as one molecule in vacuum, in its lowest form found. Molecules are chosen to fill series, and some have never been made.", "series": ["The ions of M(OH), in the gas", "The ions of TiX, in the gas", "The ions of TiFₙ(OH), in the gas", "The ions of TiClₙ(OH), in the gas", "The ions of Ti(NMe2)ₙ(OH), in the gas", "The ions of Ti(OH)ₙ, in the gas", "Ions by the loss of OH from M(OH), in the gas", "Ions by the loss of X from TiX, in the gas", "Ions by the loss of OH from TiFₙ(OH), in the gas", "Ions by the loss of OH from TiClₙ(OH), in the gas", "Ions by the loss of OH from Ti(NMe2)ₙ(OH), in the gas", "Ions by the loss of OH from Ti(OH)ₙ, in the gas"], "method": {"program": "PySCF 2.15.1, with density fitting. Our own code converges most of its orbitals, by direct minimisation, moves the atoms, and does some of its sums in a faster order.", "structures": "Relaxed in ωB97X-D3(BJ) and def2-TZVP (def2-SVP on C and H past 12 atoms), with core potentials beyond Kr, and with diffuse s and p functions for an anion. Differences of its forces gave the harmonic vibrations. Hirshfeld's charges and spins rest on spherical, spin-restricted Hartree–Fock atoms in their ground configurations, with fractional fillings.", "search": "A neutral's shapes, conformers and spins were searched with the learned potential OrbMol-v2, and then with DFT. Each ion was relaxed in its likely spins, first in def2-SVP, from the neutral's structure, from forms that the potential proposed and, with up to 8 atoms, from stretched and bent ones. It's the lowest form that any start reached, even if its bonds changed. Other isomers weren't searched for, and may lie lower.", "energies": "Differences of single points on those structures, with all electrons and scalar relativity (X2C), in x2c-TZVPPall with diffuse s, p and d functions (on H, x2c-TZVPall with a diffuse s). Each electronic state is the lowest found in ωB97X-D3(BJ), and the other methods start from it. Open shells are unrestricted, and so is a singlet where that was found to lower it. The main method is ωB97M-V, whose VV10 term is added after convergence, and B2GP-PLYP is a double hybrid. Each species has the spin that is lowest in ωB97M-V, unless all three other functionals put another lower. PBE0, and r²SCAN more so, tend to spread a hole or an extra electron too widely, which makes such ions too stable. An anion counts only if it holds its electron, in ωB97M-V and at its own structure, since the energy of one that doesn't depends on the basis.", "CCSD(T)": "On BHandHLYP's determinant of the same state, in x2c-QZVPPall with diffuse s to f functions (on H, x2c-TZVPPall with diffuse s and p). The empty orbitals are cut to the natural ones with fillings over about 10⁻⁴, and MP2 adds the rest. The valence is correlated, with the outer core of groups 1 to 12 and the filled d shell of groups 13 and 14. It isn't extrapolated to a complete basis.", "shared_terms": "Every method's value includes the same spin–orbit shift, from two-component X2C with Boettger's screening, in a split-valence basis, with 30% exact and 70% non-collinear Slater exchange, whose spin part is scaled where a transition metal's spin would otherwise change. In tests that scaling itself lowered a state by up to 0.14 eV (2% of an ionisation energy), and which states had it isn't recorded. The shift can also miss much of a degenerate level's lowering, which matters most in small radicals of heavy metals. Adiabatic values and thresholds are for 0 K, with the same unscaled zero-point energies. Vertical ones have none. An affinity is positive where the anion lies below the neutral.", "neutrals_whose_search_was_refined_in_PBE0-D3(BJ)_in_dft": ["Ti(OH)", "OH"]}, "checks_against_measurements": ["On 24 measured vertical ionisation energies of transition metals' compounds (d⁰ and d¹⁰ halides and oxides, metallocenes and two carbonyls), ωB97M-V is off by a mean of 0.22 eV (2.3%), which passes the limit of 5% that was set beforehand, as do its trends. It had no case like this one, so this counts as unchecked.", "On 23 measured adiabatic ionisation energies of transition metals' compounds (small oxides, carbonyls, Cp compounds and three monofluorides), ωB97M-V is off by a mean of 0.22 eV (2.9%), which passes the limit of 5% that was set beforehand, as do its trends. It had no case like this one, so this counts as unchecked.", "On 36 measured adiabatic electron affinities of transition metals' compounds (mostly oxides and carbonyls, with only two halides), ωB97M-V is off by a mean of 0.20 eV (9.8%), which passes the limit of 12% that was set beforehand, as do its trends. It had no case like this one, so this counts as unchecked.", "On 14 measured vertical detachment energies (two thirds of them of metal halides' closed-shell anions), ωB97M-V is off by a mean of 0.13 eV (2.7%), but that is too few to judge. It gave no value for 1 more. Its mean signed error is -2.0%, and its largest is 0.22 eV. Its differences between related molecules are 17% off, and 5 of the 5 that are clearly not zero have the right sign. The other methods' mean errors are PBE0-D3(BJ) 11.1% on 14, r²SCAN-D4 15.0% on 14, B2GP-PLYP-D3(BJ) 5.4% on 14, CCSD(T) 1.2% on 14.", "On 16 measured thresholds of dissociative ionisation (of halomethanes, three hydrides and three carbonyls), ωB97M-V is off by a mean of 0.25 eV (2.1%), which passes the limit of 3% that was set beforehand, as do its trends. It had no case like this one, so this counts as unchecked.", "Vertical affinities and the other thresholds have no check of their own."], "check_of_the_search": "120 of these molecules, of up to 25 atoms, were drawn at random and calculated again from other starts, with twice the search. Of 63 main-group ones, 59 kept their ionisation energies and adiabatic affinity within 0.05 eV (about 0.5% of an ionisation energy), and in 1 a value changed by over 0.2 eV or only one search found the ion. Of 57 with a transition metal, 54 kept their ionisation energies and adiabatic affinity within 0.05 eV (about 0.5% of an ionisation energy), and in none a value changed by over 0.2 eV or only one search found the ion.", "check_in_a_second_code": "Psi4 1.11 repeated ωB97M-V's single points for 56 small molecules drawn at random, from its own first guess and with no search for the electronic state. Of 99 adiabatic ionisation energies and affinities, 88 agree within 0.02 eV (about 0.2% of an ionisation energy, or 1% of an affinity), and 9 differ by over 0.1 eV. In 8 of those Psi4's total energies are the higher, as they would be if it stopped in a higher state. The median difference is 0.3 meV. ", "doubts": ["Some of these results are doubtful; see the notes after them."], "ionisation": {"vertical_ionisation_energy": {"eV": {"ωB97M-V": 6.43, "PBE0-D3(BJ)": 6.6, "r²SCAN-D4": 6.63, "B2GP-PLYP-D3(BJ)": 6.49, "CCSD(T)": 6.55}, "agreement": "They agree on its sign, and span 0.20 eV (3% of ωB97M-V's).", "of_which_eV": {"spin–orbit": 0.0}}, "adiabatic_ionisation_energy": {"eV": {"ωB97M-V": 6.35, "PBE0-D3(BJ)": 6.44, "r²SCAN-D4": 6.43, "B2GP-PLYP-D3(BJ)": 6.43, "CCSD(T)": 6.48}, "agreement": "They agree on its sign, and span 0.13 eV (2% of ωB97M-V's).", "of_which_eV": {"zero-point": 0.0, "spin–orbit": 0.0}}, "the_ion's_relaxation_from_the_neutral's_structure_in_ωB97M-V_eV": -0.08, "the_orbital_that_is_emptied_in_ωB97M-V": {"percent_on": {"Ti 4s": 79, "Ti 3d": 12, "beyond the free atoms' filled and partly filled shells": 7}, "rms_radius_Å": 1.9, "without_that_electron_it_is_a": "triplet"}}, "attachment": {"vertical_electron_affinity": {"eV": {"ωB97M-V": 0.74, "PBE0-D3(BJ)": 0.6, "r²SCAN-D4": 0.54, "B2GP-PLYP-D3(BJ)": 0.68, "CCSD(T)": 0.86}, "agreement": "They agree on its sign, and span 0.32 eV (43% of ωB97M-V's).", "of_which_eV": {"spin–orbit": 0.0}}, "adiabatic_electron_affinity": {"eV": {"ωB97M-V": 0.8, "PBE0-D3(BJ)": 0.64, "r²SCAN-D4": 0.58, "B2GP-PLYP-D3(BJ)": 0.74, "CCSD(T)": 0.92}, "agreement": "They agree on its sign, and span 0.34 eV (43% of ωB97M-V's).", "of_which_eV": {"zero-point": 0.01, "spin–orbit": 0.0}}, "anion's_vertical_detachment_energy": {"eV": {"ωB97M-V": 0.84, "PBE0-D3(BJ)": 0.68, "r²SCAN-D4": 0.62, "B2GP-PLYP-D3(BJ)": 0.78, "CCSD(T)": 0.95}, "agreement": "They agree on its sign, and span 0.33 eV (39% of ωB97M-V's).", "of_which_eV": {"spin–orbit": 0.0}}, "the_ion's_relaxation_from_the_neutral's_structure_in_ωB97M-V_eV": -0.05, "the_extra_electron's_orbital_in_the_relaxed_anion_in_ωB97M-V": {"percent_on": {"Ti 4s": 78, "beyond the free atoms' filled and partly filled shells": 17}, "rms_radius_Å": 2.7, "without_that_electron_it_is_a": "quartet"}}, "breaking": {"a_threshold_is": "The least energy that an electron has to bring, for two parts at rest in their lowest forms. An ion can appear later than that, since no barrier or rate of breaking is calculated, and attachment happens only at the molecule's resonances, which aren't calculated either. A negative threshold means that the step gives out energy. To break a bond into neutrals or an ion pair, an electron usually has to excite the molecule first, which can take several eV more than the energy given. Only the breaks that are listed were calculated, and another, such as one within a ligand or the loss of H2 or HX, may need less.", "breaks": [{"parts": [{"species": "Ti", "name": "titanium atom", "spins": {"Ti": "triplet", "Ti⁺": "quartet", "Ti⁻": "quartet"}, "in_ωB97M-V_eV": {"adiabatic ionisation energy": 6.6, "adiabatic electron affinity": 0.06}}, {"species": "OH", "name": "hydroxyl radical", "spins": {"OH": "doublet", "OH⁺": "triplet", "OH⁻": "singlet"}, "in_ωB97M-V_eV": {"adiabatic ionisation energy": 12.98, "adiabatic electron affinity": 1.7}}], "thresholds": [{"bond dissociation energy at 0 K": "Ti(OH) → Ti + OH", "eV": {"ωB97M-V": 4.37, "PBE0-D3(BJ)": 4.7, "r²SCAN-D4": 5.14, "B2GP-PLYP-D3(BJ)": 4.35, "CCSD(T)": 4.37}, "agreement": "They agree on its sign, and span 0.79 eV (18% of ωB97M-V's).", "of_which_eV": {"zero-point": -0.08, "spin–orbit": 0.0}}, {"dissociative ionisation": "e⁻ + Ti(OH) → Ti⁺ + OH + 2 e⁻", "eV": {"ωB97M-V": 10.97, "PBE0-D3(BJ)": 11.12, "r²SCAN-D4": 11.25, "B2GP-PLYP-D3(BJ)": 11.17, "CCSD(T)": 11.45}, "agreement": "They agree on its sign, and span 0.48 eV (4% of ωB97M-V's).", "of_which_eV": {"zero-point": -0.08, "spin–orbit": 0.0}, "dissociation_energy_of_Ti(OH)⁺_into_these_in_ωB97M-V_eV": 4.62}, {"dissociative ionisation": "e⁻ + Ti(OH) → Ti + OH⁺ + 2 e⁻", "eV": {"ωB97M-V": 17.35, "PBE0-D3(BJ)": 17.66, "r²SCAN-D4": 18.13, "B2GP-PLYP-D3(BJ)": 17.28, "CCSD(T)": 17.29}, "agreement": "They agree on its sign, and span 0.85 eV (5% of ωB97M-V's).", "of_which_eV": {"zero-point": -0.12, "spin–orbit": 0.0}, "dissociation_energy_of_Ti(OH)⁺_into_these_in_ωB97M-V_eV": 11.0}, {"dissociative attachment": "e⁻ + Ti(OH) → Ti⁻ + OH", "eV": {"ωB97M-V": 4.31, "PBE0-D3(BJ)": 4.31, "r²SCAN-D4": 4.31, "B2GP-PLYP-D3(BJ)": 4.47, "CCSD(T)": 4.46}, "agreement": "They agree on its sign, and span 0.16 eV (4% of ωB97M-V's).", "of_which_eV": {"zero-point": -0.08, "spin–orbit": 0.0}, "dissociation_energy_of_Ti(OH)⁻_into_these_in_ωB97M-V_eV": 5.11}, {"dissociative attachment": "e⁻ + Ti(OH) → Ti + OH⁻", "eV": {"ωB97M-V": 2.66, "PBE0-D3(BJ)": 3.12, "r²SCAN-D4": 3.53, "B2GP-PLYP-D3(BJ)": 2.62, "CCSD(T)": 2.59}, "agreement": "They agree on its sign, and span 0.94 eV (35% of ωB97M-V's).", "of_which_eV": {"zero-point": -0.08, "spin–orbit": 0.0}, "dissociation_energy_of_Ti(OH)⁻_into_these_in_ωB97M-V_eV": 3.46}, {"ion pair": "e⁻ + Ti(OH) → Ti⁺ + OH⁻ + e⁻", "eV": {"ωB97M-V": 9.27, "PBE0-D3(BJ)": 9.54, "r²SCAN-D4": 9.64, "B2GP-PLYP-D3(BJ)": 9.43, "CCSD(T)": 9.67}, "agreement": "They agree on its sign, and span 0.40 eV (4% of ωB97M-V's).", "of_which_eV": {"zero-point": -0.08, "spin–orbit": 0.0}}]}], "notes": ["In ωB97M-V the lowest dissociative ionisation here is e⁻ + Ti(OH) → Ti⁺ + OH + 2 e⁻, at 10.97 eV. It's the lowest in the other methods too.", "In ωB97M-V the lowest dissociative attachment here is e⁻ + Ti(OH) → Ti + OH⁻, at 2.66 eV. It's the lowest in the other methods too."]}, "structures": [{"species": "Ti(OH)", "spin": "quartet", "⟨S²⟩_in_ωB97M-V": 3.75, "spins_relaxed": ["doublet", "quartet"], "electronic_energies_of_other_low_spins_over_this_one_eV": {"doublet": {"ωB97M-V": 0.05, "PBE0-D3(BJ)": 0.32, "r²SCAN-D4": 0.34, "B2GP-PLYP-D3(BJ)": 0.15, "note": "This is a mixture of spins (⟨S²⟩ is 1.01 in ωB97M-V), so the pure doublet's gap may differ much."}}, "in_ωB97X-D3(BJ)": {"parts": [{"part": "Ti", "count": 1, "Hirshfeld_charge_e": 0.27, "Hirshfeld_spin": 2.96}, {"part": "OH", "count": 1, "distances_Å": {"Ti–O": 1.845}, "Hirshfeld_charge_e": -0.27, "Hirshfeld_spin": 0.04}], "zero_point_energy_eV": 0.31, "harmonic_wavenumbers_cm⁻¹": "357 689 3955", "atoms_Å": "Ti 0.000 0.000 0.000; O -0.167 -1.204 1.388; H -0.361 -1.243 2.324"}}, {"species": "Ti(OH)⁺", "spin": "triplet", "⟨S²⟩_in_ωB97M-V": 2.0, "spins_relaxed": ["singlet", "triplet"], "electronic_energies_of_other_low_spins_over_this_one_eV": {"singlet": {"ωB97M-V": 0.29, "PBE0-D3(BJ)": 0.38, "r²SCAN-D4": 0.44, "B2GP-PLYP-D3(BJ)": 0.3, "note": "This is a mixture of spins (⟨S²⟩ is 0.93 in ωB97M-V), so the pure singlet's gap may differ much. It's probably about twice as large."}}, "starts_relaxed": {"by the learned potential": 32, "by DFT": 10}, "in_ωB97X-D3(BJ)": {"parts": [{"part": "Ti", "count": 1, "Hirshfeld_charge_e": 1.12, "Hirshfeld_spin": 1.98}, {"part": "OH", "count": 1, "distances_Å": {"Ti–O": 1.761}, "Hirshfeld_charge_e": -0.12, "Hirshfeld_spin": 0.02}], "zero_point_energy_eV": 0.308, "harmonic_wavenumbers_cm⁻¹": "42 172 824 3935", "atoms_Å": "Ti 0.000 0.000 0.000; O -0.254 -0.845 1.523; H -0.368 -1.326 2.345"}}, {"species": "Ti(OH)⁻", "spin": "triplet", "⟨S²⟩_in_ωB97M-V": 2.02, "spins_relaxed": ["singlet", "triplet", "quintet"], "electronic_energies_of_other_low_spins_over_this_one_eV": {"singlet": {"ωB97M-V": 0.4, "PBE0-D3(BJ)": 0.39, "r²SCAN-D4": 0.39, "B2GP-PLYP-D3(BJ)": 0.45, "note": "This is a mixture of spins (⟨S²⟩ is 1.01 in ωB97M-V), so the pure singlet's gap may differ much. It's probably about twice as large."}}, "starts_relaxed": {"by the learned potential": 42, "by DFT": 13}, "in_ωB97X-D3(BJ)": {"parts": [{"part": "Ti", "count": 1, "Hirshfeld_charge_e": -0.63, "Hirshfeld_spin": 1.97}, {"part": "OH", "count": 1, "distances_Å": {"Ti–O": 1.911}, "Hirshfeld_charge_e": -0.37, "Hirshfeld_spin": 0.03}], "zero_point_energy_eV": 0.303, "harmonic_wavenumbers_cm⁻¹": "443 576 3876", "atoms_Å": "Ti 0.000 0.000 0.000; O 0.728 -0.326 1.737; H 1.315 -1.052 1.963"}}], "notes_on_the_results": {"doubts": ["ωB97M-V is 0.48 eV from CCSD(T) for e⁻ + Ti(OH) → Ti⁺ + OH + 2 e⁻ (and over 0.35 eV for 1 more threshold), so the main value is unsure.", "The doublet of Ti(OH) lies too close to its quartet to be sure of its spin.", "In PBE0-D3(BJ) and r²SCAN-D4, Ti(OH)⁺ slid away from the electronic state that it started in.", "The methods disagree on the spin of Ti: the quintet is lower in r²SCAN-D4, by up to 0.37 eV. The relaxed Ti is taken as the triplet in every method."]}, "run_times": ["ωB97X-D3(BJ) relaxations of a neutral species, with its vibrations, and its single points in four functionals and with spin–orbit coupling, and its ions at that structure, its Hartree–Fock orbitals and its dipole in small fields, in PySCF, 3 runs (1 to 3 atoms): 21 to 258 s each on 4 vCPUs (AMD EPYC).", "CCSD(T) in a quadruple-zeta basis, in PySCF, 9 runs (1 to 3 atoms): 8 to 169 s each on 4 vCPUs (AMD EPYC).", "search over the ions' shapes, conformers and spins, with the learned potential OrbMol-v2 (3 atoms): 28 s on 4 vCPUs (AMD EPYC).", "ωB97X-D3(BJ) relaxations of a cation, with its vibrations, and its single points in four functionals and with spin–orbit coupling, in PySCF, 3 runs (1 to 3 atoms): 16 to 224 s each on 4 vCPUs (AMD EPYC).", "ωB97X-D3(BJ) relaxations of an anion, with its vibrations, and its single points in four functionals and with spin–orbit coupling, in PySCF, 3 runs (1 to 3 atoms): 16 to 438 s each on 4 vCPUs (AMD EPYC)."]}